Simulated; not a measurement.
{"material": "Ir(111) on Sr-ended SrVO₃(001) (cubic perovskite structure)", "family": "metal films on ceramics with which they would react", "design": {"metal": "Ir(111)", "substrate": "SrVO3(001):Sr"}, "interface": "Ir(111) on Sr-ended SrVO₃(001) (cubic perovskite structure)", "metal_structure": "fcc", "model": "A clean film on a clean face, at 0 K. It is strained to a common cell with at least six of its atoms to a layer, and never to a smaller one or a multiple of that, even where the two lattices match, so it usually meets the face at many different sites. The work of adhesion is the work to part them, or twice the metal's surface energy if that is less. The contact angle follows from it by the Young–Dupré equation.", "method": "r²SCAN+rVV10 with PAW, in the DFT code. The learned potential PET-MAD searched for the face's reconstruction and the film's placing, and DFT relaxed the lowest that it found, with the ceramic's lower half held and the film's outer layers rigid. There is no dipole correction. Each material's crystal, the ceramic's surface energy and the metal's were calculated once beforehand, and aren't among this design's timed runs. The crystals are from the DFT code, and a surface energy whose method isn't given above is from the DFT code.", "check_against_measurements": {"summary": "This method failed its check. On 45 pairs that would react, changes in the work of adhesion were 1.3 J/m² from those of liquid drops, mostly read at second hand, where 0.45 was allowed and predicting none gives 0.94. Under half of the large changes had the right sign. The drops' works were divided by 0.78, for temperature. A real drop lies on the products of its reaction, while this film lies on the unreacted crystal. The angle was not scored, and the height and any barrier are unchecked.", "properties": {}}, "known_limit": "There is no Hubbard U, and no spin unless the metal is a magnet, so the oxide's metal ions at the cut face may be poorly described.", "warnings": ["This face's ending names its highest atoms, or an ionic crystal's highest cation, which needn't make up its whole outer plane."], "work_of_adhesion_J_per_m2": 1.5, "work_to_part_J_per_m2": 1.5, "work_to_part_before_sides_relax_J_per_m2": 1.95, "work_to_part_by_PET_MAD_J_per_m2": 1.14, "given_back_as_sides_relax_J_per_m2": {"film": 0.01, "ceramic": 0.44}, "contact_angle_degrees": 119, "metal_surface_energy_J_per_m2": 2.91, "ceramic_surface_energy_mean_of_both_faces_J_per_m2": 1.51, "first_layer_above_highest_ceramic_atom_angstrom": 3.1, "first_layer_to_nearest_ceramic_atom": {"Ir–Sr": {"least_angstrom": 3.16, "mean_angstrom": 3.46, "film_atoms": 12, "film_atoms_near_the_least": 9, "near_means_within_angstrom": 0.35}, "Ir–O": {"least_angstrom": 3.25, "mean_angstrom": 3.58, "film_atoms": 12, "film_atoms_near_the_least": 7, "near_means_within_angstrom": 0.35}, "Ir–V": {"least_angstrom": 5.01, "mean_angstrom": 5.24, "film_atoms": 12, "film_atoms_near_the_least": 10, "near_means_within_angstrom": 0.35}}, "in_the_top_angstrom_of_a_cell_of_the_bare_face": "1 O and 1 Sr", "area_angstrom2": 72.9, "film_principal_strains": [-0.0043, -0.0419], "angle_as_laid_between_film_shortest_in_plane_bond_and_face_shortest_repeat_degrees": 14.0, "k_mesh": [5, 2, 1], "crystals": ["SrVO₃ is indexed in Pm-3m, with a = 3.818 Å, as DFT relaxed it. It started from the Crystallography Open Database's entry 1512117, which PET-MAD relaxed first."], "structure_relaxed_by_PET_MAD": {"cell_angstrom": [[3.818, 3.818, 0.0], [-11.453, 7.636, 0.0], [0.0, 0.0, 30.39]], "elements": ["Sr", "Sr", "Sr", "Sr", "Sr", "O", "O", "O", "O", "O", "V", "V", "V", "V", "V", "O", "O", "O", "O", "O", "O", "O", "O", "O", "O", "Sr", "Sr", "Sr", "Sr", "Sr", "O", "O", "O", "O", "O", "V", "V", "V", "V", "V", "O", "O", "O", "O", "O", "O", "O", "O", "O", "O", "Sr", "Sr", "Sr", "Sr", "Sr", "O", "O", "O", "O", "O", "V", "V", "V", "V", "V", "O", "O", "O", "O", "O", "O", "O", "O", "O", "O", "Ir", "Ir", "Ir", "Ir", "Ir", "Ir", "Ir", "Ir", "Ir", "Ir", "Ir", "Ir", "Ir", "Ir", "Ir", "Ir", "Ir", "Ir", "Ir", "Ir", "Ir", "Ir", "Ir", "Ir", "Ir", "Ir", "Ir", "Ir", "Ir", "Ir", "Ir", "Ir", "Ir", "Ir", "Ir", "Ir", "Ir", "Ir", "Ir", "Ir", "Ir", "Ir", "Ir", "Ir", "Ir", "Ir", "Ir", "Ir"], "positions_angstrom": [[-7.66, 7.658, 15.126], [-3.82, 3.817, 15.123], [-3.837, 7.647, 15.116], [-7.642, 11.456, 15.127], [-0.017, 3.831, 15.13], [-5.732, 5.728, 14.983], [-1.913, 1.91, 14.983], [-1.912, 5.73, 14.983], [-5.729, 9.545, 14.984], [-9.557, 9.557, 14.983], [-5.737, 5.735, 13.212], [-1.916, 1.915, 13.209], [-1.919, 5.735, 13.208], [-5.736, 9.553, 13.206], [-9.556, 9.555, 13.209], [-7.639, 5.731, 13.138], [-0.003, 5.732, 13.138], [-3.821, 5.731, 13.14], [-7.641, 9.55, 13.145], [-0.005, 1.913, 13.134], [-5.732, 7.638, 13.139], [-1.914, 3.821, 13.138], [-5.733, 3.821, 13.138], [-9.55, 7.641, 13.145], [1.903, 3.822, 13.133], [-7.64, 7.638, 11.231], [-3.822, 3.821, 11.232], [-3.822, 7.638, 11.231], [-0.006, 0.004, 11.23], [-0.005, 3.821, 11.231], [-5.729, 5.729, 11.214], [-1.912, 1.912, 11.211], [-1.911, 5.728, 11.216], [-5.73, 9.548, 11.219], [1.908, 1.908, 11.213], [-5.727, 5.727, 9.314], [-1.909, 1.909, 9.314], [-1.909, 5.727, 9.314], [-5.727, 9.545, 9.314], [1.909, 1.909, 9.314], [-7.636, 5.727, 9.314], [0.0, 5.727, 9.314], [-3.818, 5.727, 9.314], [-7.636, 9.545, 9.314], [0.0, 1.909, 9.314], [-5.727, 7.636, 9.314], [-1.909, 3.818, 9.314], [-5.727, 3.818, 9.314], [-9.545, 7.636, 9.314], [1.909, 3.818, 9.314], [-7.633, 7.635, 7.322], [-3.815, 3.817, 7.322], [-3.815, 7.635, 7.322], [-11.451, 7.635, 7.322], [0.003, 3.817, 7.322], [-5.725, 5.724, 7.396], [-1.907, 1.906, 7.396], [-1.907, 5.724, 7.396], [-5.725, 9.542, 7.396], [-9.543, 9.542, 7.396], [-5.725, 5.73, 5.61], [-1.907, 1.912, 5.61], [-1.907, 5.73, 5.61], [-5.725, 9.548, 5.61], [1.911, 1.912, 5.61], [-7.63, 5.73, 5.5], [0.006, 5.73, 5.5], [-3.812, 5.73, 5.5], [-7.63, 9.548, 5.5], [0.006, 1.912, 5.5], [-5.715, 7.629, 5.5], [-1.897, 3.811, 5.5], [-5.715, 3.811, 5.5], [-9.533, 7.629, 5.5], [1.92, 3.811, 5.5], [-5.468, 9.234, 18.216], [-12.474, 18.134, 18.248], [-8.014, 9.865, 18.238], [-3.557, 11.141, 18.288], [-14.367, 16.241, 18.248], [-11.195, 13.056, 18.241], [-6.737, 14.322, 18.256], [-6.097, 11.782, 18.238], [-13.742, 13.69, 18.224], [-9.289, 14.962, 18.242], [-8.653, 12.42, 18.244], [-11.832, 15.597, 18.281], [-5.032, 10.705, 20.48], [-15.846, 15.799, 20.451], [-7.575, 11.346, 20.46], [-6.934, 8.803, 20.478], [-13.936, 17.707, 20.496], [-10.755, 14.526, 20.488], [-10.119, 11.978, 20.475], [-5.662, 13.251, 20.484], [-13.304, 15.158, 20.479], [-12.662, 12.615, 20.465], [-8.208, 13.89, 20.476], [-11.387, 17.075, 20.478], [-4.591, 12.179, 22.676], [-3.955, 9.634, 22.676], [-7.136, 12.815, 22.676], [-6.5, 10.27, 22.676], [-5.864, 7.725, 22.676], [-10.318, 15.997, 22.676], [-9.682, 13.452, 22.676], [-9.045, 10.906, 22.676], [-12.863, 16.633, 22.676], [-12.227, 14.088, 22.676], [-11.59, 11.543, 22.676], [-14.772, 14.724, 22.676], [-5.439, 9.21, 24.89], [-12.439, 18.118, 24.89], [-7.985, 9.846, 24.89], [-3.53, 11.119, 24.89], [-14.348, 16.209, 24.89], [-11.166, 13.028, 24.89], [-6.712, 14.3, 24.89], [-6.076, 11.755, 24.89], [-13.711, 13.664, 24.89], [-9.257, 14.936, 24.89], [-8.621, 12.391, 24.89], [-11.802, 15.573, 24.89]]}, "structure_relaxed_by_DFT": {"cell_angstrom": [[3.818, 3.818, 0.0], [-11.453, 7.636, 0.0], [0.0, 0.0, 30.39]], "elements": ["Sr", "Sr", "Sr", "Sr", "Sr", "O", "O", "O", "O", "O", "V", "V", "V", "V", "V", "O", "O", "O", "O", "O", "O", "O", "O", "O", "O", "Sr", "Sr", "Sr", "Sr", "Sr", "O", "O", "O", "O", "O", "V", "V", "V", "V", "V", "O", "O", "O", "O", "O", "O", "O", "O", "O", "O", "Sr", "Sr", "Sr", "Sr", "Sr", "O", "O", "O", "O", "O", "V", "V", "V", "V", "V", "O", "O", "O", "O", "O", "O", "O", "O", "O", "O", "Ir", "Ir", "Ir", "Ir", "Ir", "Ir", "Ir", "Ir", "Ir", "Ir", "Ir", "Ir", "Ir", "Ir", "Ir", "Ir", "Ir", "Ir", "Ir", "Ir", "Ir", "Ir", "Ir", "Ir", "Ir", "Ir", "Ir", "Ir", "Ir", "Ir", "Ir", "Ir", "Ir", "Ir", "Ir", "Ir", "Ir", "Ir", "Ir", "Ir", "Ir", "Ir", "Ir", "Ir", "Ir", "Ir", "Ir", "Ir"], "positions_angstrom": [[-7.64, 7.64, 15.082], [-3.811, 3.812, 15.083], [-3.817, 7.636, 15.089], [-7.63, 11.448, 15.099], [-0.005, 3.824, 15.098], [-5.726, 5.728, 14.945], [-1.906, 1.907, 14.949], [-1.917, 5.734, 14.954], [-5.721, 9.538, 14.955], [-9.546, 9.547, 14.949], [-5.726, 5.726, 13.185], [-1.906, 1.906, 13.186], [-1.91, 5.728, 13.184], [-5.725, 9.543, 13.184], [-9.547, 9.547, 13.186], [-7.636, 5.726, 13.116], [-0.001, 5.727, 13.123], [-3.818, 5.727, 13.114], [-7.634, 9.545, 13.122], [0.0, 1.908, 13.116], [-5.726, 7.636, 13.115], [-1.908, 3.819, 13.123], [-5.726, 3.818, 13.116], [-9.544, 7.634, 13.123], [1.909, 3.818, 13.117], [-7.636, 7.636, 11.226], [-3.817, 3.817, 11.226], [-3.818, 7.636, 11.225], [0.001, -0.001, 11.226], [-0.0, 3.818, 11.226], [-5.727, 5.727, 11.21], [-1.91, 1.91, 11.212], [-1.907, 5.726, 11.214], [-5.728, 9.546, 11.215], [1.91, 1.908, 11.212], [-5.727, 5.727, 9.314], [-1.909, 1.909, 9.314], [-1.909, 5.727, 9.314], [-5.727, 9.545, 9.314], [1.909, 1.909, 9.314], [-7.636, 5.727, 9.314], [0.0, 5.727, 9.314], [-3.818, 5.727, 9.314], [-7.636, 9.545, 9.314], [0.0, 1.909, 9.314], [-5.727, 7.636, 9.314], [-1.909, 3.818, 9.314], [-5.727, 3.818, 9.314], [-9.545, 7.636, 9.314], [1.909, 3.818, 9.314], [-7.633, 7.635, 7.322], [-3.815, 3.817, 7.322], [-3.815, 7.635, 7.322], [-11.451, 7.635, 7.322], [0.003, 3.817, 7.322], [-5.725, 5.724, 7.396], [-1.907, 1.906, 7.396], [-1.907, 5.724, 7.396], [-5.725, 9.542, 7.396], [-9.543, 9.542, 7.396], [-5.725, 5.73, 5.61], [-1.907, 1.912, 5.61], [-1.907, 5.73, 5.61], [-5.725, 9.548, 5.61], [1.911, 1.912, 5.61], [-7.63, 5.73, 5.5], [0.006, 5.73, 5.5], [-3.812, 5.73, 5.5], [-7.63, 9.548, 5.5], [0.006, 1.912, 5.5], [-5.715, 7.629, 5.5], [-1.897, 3.811, 5.5], [-5.715, 3.811, 5.5], [-9.533, 7.629, 5.5], [1.92, 3.811, 5.5], [-5.465, 9.236, 18.183], [-12.47, 18.137, 18.194], [-8.012, 9.868, 18.192], [-3.555, 11.143, 18.214], [-14.366, 16.242, 18.195], [-11.189, 13.058, 18.191], [-6.736, 14.323, 18.2], [-6.097, 11.784, 18.193], [-13.736, 13.689, 18.186], [-9.287, 14.96, 18.191], [-8.651, 12.421, 18.191], [-11.832, 15.602, 18.209], [-5.028, 10.702, 20.413], [-15.843, 15.795, 20.396], [-7.572, 11.342, 20.4], [-6.933, 8.798, 20.412], [-13.934, 17.704, 20.43], [-10.753, 14.522, 20.418], [-10.117, 11.976, 20.411], [-5.661, 13.249, 20.425], [-13.3, 15.155, 20.412], [-12.66, 12.611, 20.408], [-8.206, 13.886, 20.411], [-11.385, 17.07, 20.411], [-4.588, 12.178, 22.63], [-3.952, 9.633, 22.63], [-7.134, 12.814, 22.63], [-6.497, 10.269, 22.63], [-5.861, 7.724, 22.63], [-10.315, 15.996, 22.63], [-9.679, 13.451, 22.63], [-9.043, 10.906, 22.63], [-12.86, 16.632, 22.63], [-12.224, 14.087, 22.63], [-11.588, 11.542, 22.63], [-14.769, 14.723, 22.63], [-5.437, 9.209, 24.844], [-12.436, 18.117, 24.844], [-7.982, 9.845, 24.844], [-3.528, 11.118, 24.844], [-14.345, 16.208, 24.844], [-11.164, 13.027, 24.844], [-6.71, 14.299, 24.844], [-6.073, 11.754, 24.844], [-13.709, 13.663, 24.844], [-9.255, 14.936, 24.844], [-8.618, 12.39, 24.844], [-11.8, 15.572, 24.844]]}, "notes_on_the_results": {"warnings": ["By PET-MAD's energies of known phases, these two would react, by 0.07 eV an atom. This is their contact before any new phase has grown."]}, "run_times": ["search of a film's placings with PET-MAD (123 atoms): 153 s on 16 vCPUs (AMD EPYC).", "r²SCAN+rVV10 relaxation of a slab, 5 runs (48 to 123 atoms): 57 to 1,119 s each on 16 vCPUs (AMD EPYC, Intel Xeon).", "r²SCAN+rVV10 relaxation of a joined cell (123 atoms): 355 s on 16 vCPUs (AMD EPYC).", "r²SCAN+rVV10 relaxation of a bare slab, 2 runs (75 atoms): 79 to 388 s each on 16 vCPUs (AMD EPYC, Intel Xeon).", "r²SCAN+rVV10 relaxation of a bare film in the DFT code, 2 runs (48 atoms): 175 to 190 s each on 16 vCPUs (AMD EPYC, Intel Xeon)."]}